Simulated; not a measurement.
{"title": "Dissociative adsorption, on bare InP(110): Si₂Cl₆ dissociates at its bond to SiCl₃", "sort": "dissociative adsorption", "process": "Steps of this sort occur in chemical vapour and atomic layer deposition. These molecules and this surface are one of many combinations that were calculated for comparison, and need not be a working process.", "equation": "Si₂Cl₆ → SiCl₃* + SiCl₃*", "notation": "A star marks what is bound to the surface. SiCl₃ is trichlorosilyl.", "surface": "bare InP(110)", "molecules": ["Si₂Cl₆, hexachlorodisilane (HCDS)"], "series": [{"series": "on several surfaces: Si₂Cl₆ dissociates at its bond to SiCl₃", "what_changes": "the surface", "here": "bare InP(110)"}], "method": {"slab": "The slab was cut from the bulk crystal, with 5 atomic layers and a bare, relaxed back. The lowest 2 are held. The cell has r²SCAN+rVV10's own lattice constants. For this record DFT relaxed all but the 24 held atoms of the slab's 60 (In₃₀P₃₀), in a periodic cell of 12.49 by 11.77 Å at 90° (1.47 nm²) that is 25 Å high.", "dft": "Plane-wave PAW DFT in our DFT code, with a cutoff of 510 eV (around which the plane waves fade out), a 2×2 mesh of k-points shifted from Γ by 0.5 and 0.5 of a step, Gaussian smearing of 0.01 eV and a dipole correction. Each gas is one molecule in a box, at the same cutoff. Structures were converged on r²SCAN+rVV10's own forces, to 0.03 eV/Å unless a doubt says otherwise, by our optimiser, in which a learned potential only chooses the next point. Each energy is then a single point with a search for lower electronic states, magnetic ones included. The values in HSE06-D3(BJ), rev-vdW-DF2, RPBE and ωB97M-V are such single points on r²SCAN+rVV10's structures, and not those methods' own minima or saddles. RPBE has no dispersion term, so can put a state that dispersion binds, as it does a large adsorbed molecule, far too high.", "search": "Paths were searched with the potential PET-MAD (PET-MAD-S 1.6, learned from r²SCAN without spin), with D3(BJ) added. From 2 choices of reacting atoms it relaxed 240 poses with the bonds half made, tried to climb from 34 of them to saddles, and drove the bonds from 78 other starts, and found 0 paths. The choices were of these sorts: with the molecule's Si brought to a P atom bonded to three In, and its Si to an In atom bonded to three P, across the bond between those; with the molecule's Si brought to a P atom bonded to four In, and its Si to an In atom bonded to three P, across the bond between those. A second learned potential made 83 further searches for saddles and relaxed 200 poses of the adsorbed gas. A path, or another reaction altogether, may exist.", "zero_point_terms": "They are harmonic, from the vibrations of 14 atoms at and around the reacting bonds, with all the others held. Each is for r²SCAN+rVV10's own states, and needn't suit a method whose value is between others."}, "known_errors": ["This sort of step missed our check against measurements. Against 2 measured activation energies of water's and methanol's sticking on Si(001), with zero-point terms added, r²SCAN+rVV10 was off by 0.45 eV on average (123% of their mean size), and too low in each. On the same structures the error was 0.27 eV (74%) in HSE06-D3(BJ), 0.33 eV (92%) in rev-vdW-DF2, 0.15 eV (40%) in RPBE. An apparent activation energy of sticking is only a rough measure of the saddle's energy from the gas. No precursor was checked.", "In 97 random steps of this kind, searched with one potential, a second search with twice the tries found a path more than 0.1 eV lower, or one with no barrier, in 16, where barriers averaged 0.9 eV. Three slower ones hadn't ended, and neither search can find a mechanism that wasn't among its routes.", "On our structures, mostly of non-metals, VASP's single points repeated 133 of r²SCAN+rVV10's barriers to 0.008 eV on average (1% of their mean size), and 159 reaction energies to 0.012 eV (1%). A finer k-mesh moved such values by under 0.01 eV on average (under 1%), and by 0.17 eV at most.", "Energies are electronic ones, extrapolated to no smearing, with no zero-point, thermal or entropy terms and no spin–orbit coupling. They hold for this slab and coverage, and the slab's size wasn't varied for this case."], "reacting_bonds": {"where_the_product's_search_began": "with the molecule's Si brought to a P atom bonded to three In, and its Si to an In atom bonded to three P, across the bond between those", "bonds_to_form": ["Si61–P60", "Si63–In50"], "bonds_to_break": ["Si61–Si63"], "bonds_free_to_break_or_stay": ["P60–In50"]}, "outcome": "No path for this step was found, so the barrier is unknown. One search ended thus: “The search with the potential found no path.” The product is the lowest that a separate search with the potential found, relaxed by DFT.", "values": [{"quantity": "barrier", "definition": "No path was found.", "eV": null}, {"quantity": "reaction energy", "definition": "The energy of the surface after the step less that of the reactants apart. It's negative where the step releases energy.", "eV": {"r²SCAN+rVV10": -1.69, "HSE06-D3(BJ)": -2.11, "rev-vdW-DF2": -1.52, "RPBE": -0.04, "ωB97M-V": -1.93}, "agreement": "The slab's 4 methods with dispersion agree on the sign, and span 0.59 eV, or 35% of r²SCAN+rVV10's value. RPBE, without dispersion, has the same sign as r²SCAN+rVV10.", "zero_point_term_to_add_eV": {"r²SCAN+rVV10": 0.01}}], "states": {"about": "All of these are r²SCAN+rVV10's, unless a key names another method. An atom's number is its place in the cell, and a bonded neighbour is any atom within about 1.3 times the sum of the covalent radii, which at a saddle can be a mere contact. Energies count from the surface before the step, with any arriving gas far away. A slab's gap and edges are those of the whole thin slab at its k-points, surface states and underside included, so they aren't the material's own. Those points omit Γ, so they can overstate even the slab's gap, and serve only to compare states. Where a molecule has no bound empty level, its LUMO is a state of its box. The dipole is the whole cell's, and is positive where its positive end is on top.", "in_order": [{"state": "the surface before the step", "is": "a minimum", "lengths_Å": {"P60–In50": 2.51}, "bonded_neighbours_Å": {"In50": "P60 2.51, P56 2.51, P44 2.52", "P60": "In50 2.51, In54 2.51, In37 2.57"}, "bader_charges_e": {"In50": 0.87, "P60": -0.82}, "gap_eV": {"r²SCAN+rVV10": 1.87, "HSE06-D3(BJ)": 2.25}, "band_edges_from_the_vacuum_eV": {"r²SCAN+rVV10": {"highest_filled": -5.66, "lowest_empty": -3.79}, "HSE06-D3(BJ)": {"highest_filled": -5.86, "lowest_empty": -3.61}}, "dipole_e_Å": 0.0}, {"state": "the arriving gas", "is": "a molecule of Si₂Cl₆", "lengths_Å": {"Si61–Si63": 2.33}, "bonded_neighbours_Å": {"Si61": "Cl67 2.03, Cl66 2.03, Cl68 2.03, Si63 2.33", "Si63": "Cl62 2.03, Cl65 2.03, Cl64 2.03, Si61 2.33"}, "bader_charges_e": {"Si61": 2.27, "Si63": 2.27}, "homo_lumo_gap_eV": {"r²SCAN+rVV10": 6.07, "HSE06-D3(BJ)": 6.81}}, {"state": "the surface after the step", "is": "a minimum", "energy_eV": -1.69, "lengths_Å": {"Si61–P60": 2.2, "Si63–In50": 2.62, "Si61–Si63": 4.98, "P60–In50": 2.69}, "bonded_neighbours_Å": {"In50": "P56 2.53, P44 2.55, P60 2.69, Si63 2.62", "P60": "Si61 2.20, In54 2.59, In37 2.63, In50 2.69", "Si61": "Cl68 2.03, Cl66 2.06, Cl67 2.07, P60 2.20", "Si63": "Cl62 2.05, Cl65 2.06, Cl64 2.14, In50 2.62"}, "bader_charges_e": {"In50": 0.85, "P60": -1.26, "Si61": 2.77, "Si63": 1.95, "sum over the atoms from the gas": 0.13}, "gap_eV": {"r²SCAN+rVV10": 1.9, "HSE06-D3(BJ)": 2.29}, "band_edges_from_the_vacuum_eV": {"r²SCAN+rVV10": {"highest_filled": -5.85, "lowest_empty": -3.95}, "HSE06-D3(BJ)": {"highest_filled": -6.11, "lowest_empty": -3.82}}, "dipole_e_Å": -0.16, "other_bonds_since_the_reactants": "In52–Cl64 formed"}]}, "structures": {"about": "Positions in Å of the reacting groups and the atoms that hold them, with the vacuum along +z. The slab is periodic in its plane, so two bonded atoms may be printed a cell apart. The minima and saddles are r²SCAN+rVV10's.", "the surface before the step": "In37 2.08 8.81 12.55; P44 4.16 4.41 12.47; In50 4.16 6.30 14.13; In52 8.32 6.30 14.12; In54 0.00 6.30 14.12; P56 6.24 7.54 14.78; P60 2.08 7.54 14.78", "the surface after the step": "In37 2.10 8.88 12.39; P44 4.18 4.44 12.52; In50 4.47 5.95 14.56; In52 8.23 6.25 14.27; In54 -0.22 6.19 14.15; P56 6.26 7.72 14.72; P60 2.12 7.25 14.47; Si61 1.97 8.57 16.23; Cl62 4.59 3.20 17.71; Si63 5.29 4.90 16.82; Cl64 7.39 4.56 16.54; Cl65 5.26 6.36 18.27; Cl66 3.64 9.76 16.43; Cl67 0.35 9.86 16.24; Cl68 1.78 7.47 17.93"}, "run_times": ["search for the step's paths with the learned potential PET-MAD and D3(BJ), 2 runs (68 atoms): 6,659 to 6,925 s each on 16 vCPUs (AMD EPYC, Intel Xeon).", "first guesses at the step's saddles with the learned potential PET-MAD and D3(BJ), 2 runs (68 atoms): 268 to 315 s each on 16 vCPUs (AMD EPYC).", "searches for saddles and their ends with a learned potential, and not DFT, 4 runs (68 atoms): 10 to 424 s each on one shared H100.", "relaxations with a learned potential, and not DFT, 3 runs (68 atoms): 16 to 38 s each on one shared H100.", "checks of the proposed structures with the learned potential PET-MAD and D3(BJ), 3 runs (68 atoms): 12 to 20 s each on 8 vCPUs (AMD EPYC).", "search for the lowest product with the learned potential PET-MAD and D3(BJ) (68 atoms): 134 s on 16 vCPUs (AMD EPYC).", "r²SCAN+rVV10 relaxation in our DFT code, with the learned potential PET-MAD choosing the steps, 2 runs (60 to 68 atoms): 61 to 112 s each on 16 vCPUs (AMD EPYC, Intel Xeon).", "r²SCAN+rVV10 single point in our DFT code, with a search for lower electronic states, 2 runs (60 to 68 atoms): 176 to 427 s each on 16 vCPUs (Intel Xeon, Intel Xeon 6975P-C).", "r²SCAN+rVV10 relaxation of a molecule in our DFT code, with the learned potential PET-MAD choosing the steps (8 atoms): 21 s on 8 vCPUs (AMD EPYC).", "r²SCAN+rVV10 single point of a molecule in our DFT code, with a search for lower electronic states (8 atoms): 29 s on 8 vCPUs (AMD EPYC).", "rev-vdW-DF2 single point of a molecule in our DFT code, with a search for lower electronic states (8 atoms): 17 s on 8 vCPUs (AMD EPYC).", "RPBE single point of a molecule in our DFT code, with a search for lower electronic states (8 atoms): 11 s on 8 vCPUs (AMD EPYC).", "HSE06-D3(BJ) single point of a molecule in our DFT code, with a search for lower electronic states (8 atoms): 14 s on one H200.", "ωB97M-V single point of a molecule in our DFT code, with a search for lower electronic states (8 atoms): 13 s on one H200.", "rev-vdW-DF2 single point in our DFT code, with a search for lower electronic states, 2 runs (60 to 68 atoms): 47 to 100 s each on 16 vCPUs (AMD EPYC 9755, AMD EPYC 9R45).", "RPBE single point in our DFT code, with a search for lower electronic states, 2 runs (60 to 68 atoms): 50 to 65 s each on 16 vCPUs (AMD EPYC, Intel Xeon 6975P-C).", "HSE06-D3(BJ) single point in our DFT code, with a search for lower electronic states (60 atoms): 339 s on 16 vCPUs (AMD EPYC).", "ωB97M-V single point in our DFT code, with a search for lower electronic states (60 atoms): 3,442 s on 16 vCPUs (Intel Xeon).", "HSE06-D3(BJ) single point in our DFT code, with a search for lower electronic states (68 atoms): 21 s on one H100.", "ωB97M-V single point in our DFT code, with a search for lower electronic states (68 atoms): 53 s on one H100.", "r²SCAN+rVV10 force constants by finite differences in our DFT code, 2 runs (60 to 68 atoms): 471 to 1,355 s each on 16 vCPUs (AMD EPYC, Intel Xeon 6975P-C).", "r²SCAN+rVV10 force constants by finite differences in our DFT code (8 atoms): 207 s on 8 vCPUs (AMD EPYC)."]}